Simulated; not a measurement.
{"step": "SiH2N(C(CH3)(NCH3))(CH3)* → Me-amd* + SiH2*", "abbreviations": {"Me-amd": "N,N'-dimethylacetamidinate, C4H9N2"}, "face": "ScSi(010)", "about": "Part of a network of reactions for the thermal atomic layer deposition of ScSi on itself. The slab was cut from the crystal at rev-vdW-DF2's lattice (a = 3.975, b = 9.870, c = 3.658 Å), and is 7.6 Å thick, with its lowest 50% of atoms held and Sc and Si outermost. In rev-vdW-DF2 it had the lowest surface energy of 26 endings of 9 low-index faces that aren't polar, each in its smallest cell, at chemical potentials midway between those of the film's equilibria with its two neighbouring solids. In rev-vdW-DF2's tests of this slab with Cl, CO and an adatom, a finer k-mesh than the energies' moved an energy of adsorption by up to 0.01 eV (0.6%), a wider cell (where the site was the same) by 0.007 eV (0.3%), and more held layers by 0.02 eV (1.1%), where the percentages are of those energies' mean size. Its low work function can bring the program's warning of density in the vacuum, but 7.5 Å more vacuum moved the energies of HN(CH₃)₂, CH₃ and Br by at most 0.001 eV (0.1% of their binding).", "method": "Plane-wave PAW DFT in our DFT code. rev-vdW-DF2 made the structures and vibrations, from starts that learned potentials proposed, and r²SCAN+rVV10, optB88-vdW and RPBE are single points on those structures. optB88-vdW is close kin to rev-vdW-DF2, so their agreement shows little, and RPBE has no dispersion, so it binds large fragments too weakly. A star marks what is adsorbed. Each fragment is alone in its cell on a clean face, where a film that grows is crowded and rough. Energies are electronic, with no zero-point energy unless they say so. The slab is Sc32Si32, with its lowest 32 atoms held, in a cell of 1.16 nm² by 25 Å, with a dipole correction. Its k-mesh is 2×2 shifted for structures and 3×3 for energies, which are extrapolated from a Gaussian smearing of 0.2 eV. Each energy had a search for lower electronic states. rev-vdW-DF2's also tested for a magnet, and the other methods have spin only where it found one. Wavenumbers are with the slab held still, so by the reduced mass the stretch of a bond to one of its atoms is too low, by up to about half where that atom is much the lighter. Reactants and products are each at their lowest found, and apart, from runs that aren't among those timed here. Atoms count as bonded within 1.22 times the sum of their covalent radii plus 0.1 Å, and hollows of different stacking aren't told apart.", "search": "The learned potential PET-MAD began 18 scans and 40 guesses with the bonds half made, and refined the lowest, which it also tried at 24 other places. Another learned potential climbed from 32 copies of the lowest tops. DFT tried 4 of the lowest paths, and a lower one may exist. Moves between sites and conformers are taken to be faster than the step. One calculator jumped between all these structures, which is the likely cause of any warning on its trajectory's energy.", "known_errors": ["Against 15 barriers of small molecules on Ru, Rh, Ir and NiAl, derived from measurements (three are those of functionals that match molecular beams, one of them RPBE), the mean absolute error was 0.41 eV (46% of the mean size) in rev-vdW-DF2, 0.50 (55%) in r²SCAN+rVV10, 0.35 (39%) in optB88-vdW and 0.16 (18%) in RPBE. On average rev-vdW-DF2 put the 7 from the gas 0.56 eV (77%) too low, the 5 splittings on the surface 0.29 eV (31%) too low and the 3 recombinations 0.28 eV (22%) too high. In rev-vdW-DF2, 29 differences between them of over 0.2 eV (0.87 on average) were 58% off, and 86% had the right sign. So rev-vdW-DF2 missed our pass mark (0.2 eV and 25%, with differences under 50% off and 85% right in sign). RPBE met it. Trends between faces are barely tested. No measured case had a halogen, a precursor or a large ligand, or was on Mo or a silicide.", "A random 162 steps were searched again on PET-MAD alone, about three times as hard and from another seed. In rev-vdW-DF2 its top was over 0.1 eV lower (about 14% of a typical barrier) in 24, and that much higher in 11. Only 10 of the lower ones were converged saddles that lead to the products, and those were at most 0.5 eV lower.", "As a test of the program alone, VASP made r²SCAN+rVV10 single points on the same structures for 1099 steps of smaller fragments without spin. Its barriers differed from our DFT code's by a mean 0.004 eV (0.6% of their mean size), and by at most 0.03."], "outcome": "The top is a saddle that was converged on DFT's forces, with a negative curvature along its mode. DFT relaxations from its two sides gave the structures before and after it. Those could stop at 0.05 eV/Å, so either may be a shelf and no true minimum.", "top_above_the_reactants_eV": {"rev-vdW-DF2": 0.04, "r²SCAN+rVV10": 0.05, "optB88-vdW": 0.05, "RPBE": 0.08, "range": "0.04 eV, of values near zero (0.01 eV without RPBE)"}, "reaction_energy_eV": {"rev-vdW-DF2": -0.89, "r²SCAN+rVV10": -0.97, "optB88-vdW": -0.85, "RPBE": -1.07, "range": "0.22 eV, 23% of their mean size (0.12 eV without RPBE)", "signs": "agree"}, "rates": {"about": "By transition-state theory, at kT/h over the highest in free energy of the top and the two sides, with no tunnelling, diffusion or count of equivalent paths. Where two fragments meet, a constant is per site, and is to be multiplied by both coverages. The adsorbate's atoms vibrate harmonically on a rigid slab, with imaginary modes and those under 50 cm⁻¹ raised to that, which understates the entropy of what is loosely bound.", "°C": [200, 300, 400], "forward": {"rev-vdW-DF2_zero_point_change_to_the_top_eV": -0.02, "rev-vdW-DF2_prefactor_over_the_top_at_300_°C_per_s": "6.3e+12", "log10_rate_constant_per_s": {"rev-vdW-DF2": [12.5, 12.6, 12.7], "r²SCAN+rVV10": [12.5, 12.5, 12.6], "optB88-vdW": [12.5, 12.5, 12.6], "RPBE": [12.2, 12.3, 12.4], "range": [0.3, 0.3, 0.3], "range_without_RPBE": [0.0, 0.1, 0.1]}}, "backward": {"rev-vdW-DF2_zero_point_change_to_the_top_eV": 0.08, "rev-vdW-DF2_prefactor_over_the_top_at_300_°C_per_s": "3.8e+12", "log10_rate_constant_per_s": {"rev-vdW-DF2": [1.8, 3.7, 5.0], "r²SCAN+rVV10": [0.8, 2.9, 4.3], "optB88-vdW": [2.1, 4.0, 5.2], "RPBE": [-0.5, 1.8, 3.4], "range": [2.6, 2.2, 1.8], "range_without_RPBE": [1.3, 1.1, 0.9]}}}, "in_rev-vdW-DF2": {"apart": {"SiH2N(C(CH3)(NCH3))(CH3)*": "N to 1 Sc (×2); Si to 2 Sc and 1 Si; H to 1 Sc", "Me-amd*": "N to 1 Sc (×2)", "SiH2*": "Si to 4 Sc and 1 Si; H to 2 Sc (×2)"}, "along_the_path": {"before": {"eV_against_the_top_on_the_structures_mesh": -0.04, "parting_N11–Si16_Å": 2.0, "bonded": "N to 1 Sc (×2); Si to 2 Sc and 1 Si; H to 1 Sc"}, "top": {"eV_against_the_top_on_the_structures_mesh": 0.0, "parting_N11–Si16_Å": 2.26, "bonded": "N to 1 Sc (×2); Si to 2 Sc and 1 Si; H to 1 Sc"}, "after": {"eV_against_the_top_on_the_structures_mesh": -0.65, "parting_N11–Si16_Å": 3.48, "bonded": "N to 1 Sc (×2); Si to 2 Sc and 1 Si; H to 1 Sc"}}, "at_the_top": {"bonds_to_the_slab_Å": {"N5–Sc(s)": [2.22], "N11–Sc(s)": [2.29], "Si16–Sc(s)": [2.68, 3.06], "Si16–Si(s)": [2.71], "H17–Sc(s)": [2.13]}, "own_bonds_Å": {"C1–N5": 1.46, "N5–C6": 1.31, "C6–C7": 1.5, "C6–N11": 1.38, "N11–C12": 1.47, "N11–Si16": 2.26, "Si16–H17": 1.59, "Si16–H18": 1.54}, "bader_charge_e": -1.12, "bader_charges_e": {"C1": 0.32, "N5": -1.21, "C6": 0.99, "C7": 0.01, "N11": -1.23, "C12": 0.27, "Si16": 1.04}, "work_function_eV": {"clean": 2.93, "with_it": 2.68}, "d_band_centre_of_the_bonded_atoms_when_clean_eV": 1.38, "largest_move_of_a_slab_atom_Å": 0.21, "wavenumbers_cm-1": "180i 56 62 81 97 113 132 158 181 195 227 238 255 301 326 398 430 510 528 543 591 796 820 938 996 1017 1065 1073 1101 1103 1119 1142 1308 1347 1381 1396 1400 1413 1423 1440 1453 1484 1534 1598 1875 2831 2893 2902 2943 2948 2957 2976 3009 3070", "structure_Å": "C1 0.00 0.00 3.03; H2 -0.39 0.74 3.75; H3 0.65 -0.72 3.57; H4 0.65 0.53 2.32; N5 -1.07 -0.65 2.28; C6 -1.95 -1.38 2.93; C7 -1.85 -1.67 4.40; H8 -1.14 -1.01 4.90; H9 -2.83 -1.55 4.88; H10 -1.53 -2.71 4.57; N11 -3.04 -1.87 2.23; C12 -3.88 -2.85 2.94; H13 -4.58 -3.32 2.21; H14 -4.53 -2.38 3.70; H15 -3.29 -3.66 3.40; Si16 -4.37 -0.07 1.95; H17 -3.48 1.26 1.95; H18 -4.34 -0.13 3.48; Sc(s) -0.86 -0.29 0.11; Sc(s) -3.31 -2.85 0.17; Si(s) -3.51 -0.26 -0.62; Sc(s) -3.77 2.32 0.13; Sc(s) -6.22 -0.28 0.02"}}, "run_times": ["a search for a fragment's poses with the learned potential PET-MAD (82 atoms): 496 s on 16 vCPUs (Intel Xeon).", "a search for a step's saddles with the learned potential PET-MAD (82 atoms): 1,105 s on 16 vCPUs (AMD EPYC).", "rev-vdW-DF2 search for a saddle and its ends in our DFT code, with the learned potential PET-MAD choosing the steps, 2 runs (82 atoms): 343 to 859 s each on 16 vCPUs (AMD EPYC, Intel Xeon).", "rev-vdW-DF2 relaxation of a slab in our DFT code (64 atoms): 66 s on 16 vCPUs (Intel Xeon).", "rev-vdW-DF2 single point on a slab in our DFT code, with a search for lower electronic states, 3 runs (64 to 82 atoms): 26 to 417 s each on 16 vCPUs (AMD EPYC, Intel Xeon).", "r²SCAN+rVV10 single point on a slab in our DFT code, with a search for lower electronic states, 2 runs (64 to 82 atoms): 99 to 384 s each on 16 vCPUs (AMD EPYC, Intel Xeon).", "optB88-vdW single point on a slab in our DFT code, with a search for lower electronic states, 2 runs (64 to 82 atoms): 34 to 99 s each on 16 vCPUs (AMD EPYC, Intel Xeon).", "RPBE single point on a slab in our DFT code, with a search for lower electronic states, 2 runs (64 to 82 atoms): 28 to 48 s each on 16 vCPUs (AMD EPYC, Intel Xeon).", "searches for saddles and their ends with a learned potential, and not DFT (82 atoms): 27 s on one shared H100.", "rev-vdW-DF2 force constants of an adsorbate by finite differences in our DFT code, 3 runs (82 atoms): 627 to 894 s each on 16 vCPUs (AMD EPYC, Intel Xeon)."]}